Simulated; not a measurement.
{"formula": "Cs2SnGeI6", "space_group": "Fm-3m", "property": "effective masses", "method": {"name": "r²SCAN+rVV10 without spin–orbit coupling or phonons, as the bare bands' conductivity masses, averaged over each edge's carriers at 300 K", "program": "The DFT code and BoltzTraP2 26.3.1"}, "notes": ["The distance to the next band is the least at one k-point, among the states within 0.1 eV of the edge.", "A density-of-states mass gives the effective density of states at 300 K, and can lie under the conductivity mass where a band isn't parabolic.", "Spin–orbit coupling on its heavy atoms can change the masses markedly.", "The remaining notes are on the crystal's structure and ground state.", "The ground state's two gaps alone don't show whether spin–orbit coupling has inverted the bands.", "With spin–orbit coupling a gap in r²SCAN+rVV10 is usually too narrow, unless the bands are inverted, so it needn't be nearer the real one than the gap without."], "caution": "Some of these results are doubtful; see the notes after them.", "values": {"electron_mass_mₑ": 0.18, "electron_density_of_states_mass_mₑ": 0.67, "effective_density_of_conduction_states_at_300_K_per_cm3": 1.4e+19, "conduction_bottom_at": "Γ", "distance_to_the_next_conduction_band_eV": 0.0, "hole_mass_mₑ": 0.043, "hole_density_of_states_mass_mₑ": 0.037, "effective_density_of_valence_states_at_300_K_per_cm3": 1.8e+17, "valence_top_at": "Γ", "distance_to_the_next_valence_band_eV": 1.69}, "structure": {"cell": {"a": 12.025}, "sites": [["Cs", "8c", 0.25, 0.25, 0.25], ["Sn", "4a", 0, 0, 0], ["Ge", "4b", 0.5, 0.5, 0.5], ["I", "24e", 0.2555, 0, 0]], "relaxed_in": "r²SCAN+rVV10", "starting_structure": "a calculated one from the Alexandria database"}, "ground_state": {"method": "r²SCAN+rVV10", "program": "dft", "energy_above_hull_meV_per_atom": 16, "magnetic_order": "none"}, "notes_on_the_results": {"notes": ["Three bands meet at the conduction bottom, to within 5 meV.", "Spin–orbit coupling may invert these bands, which would make these masses false.", "The gap of these bands, 0.36 eV, is well under HSE06's, 0.60, so a light band's mass is probably too light.", "The remaining notes are on the crystal's structure and ground state.", "In r²SCAN+rVV10, a gap as narrow as this crystal's is often half the real one, or less."], "on_the_method": {"known_error": "Spin–orbit coupling takes much of this crystal's gap, so these masses can be far off, which our tests don't cover."}}, "run_times": {"this_property": ["r²SCAN+rVV10 single point with band energies (10 atoms, 4×4×4 k-mesh, bands at 10 k-points): 27 s on 4 vCPUs (Intel Xeon).", "r²SCAN+rVV10 single point with band energies, 5 runs (10 atoms, 4×4×4 k-mesh): from 15 s (bands at 56 k-points) to 43 s (bands at 320 k-points) on 16 vCPUs (Intel Xeon), summing to 2.1 min.", "BoltzTraP2, band interpolation and Boltzmann transport (10 atoms, 4 bands, 411 irreducible k-points): 9 s on 4 vCPUs (AMD EPYC).", "Together these used 37 vCPU-minutes."]}}